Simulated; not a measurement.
{"formula": "La2Au4Zn3Sn", "space_group": "P-4m2", "property": "Bader charges", "method": {"name": "r²SCAN, with Bader's analysis of the density", "program": "our DFT code", "known_error": "In our tests on over 100 crystals, our DFT code's and VASP's mean charges of an element differed by 0.01 e in the median, and by about 0.3 e at most, in perchlorates, where our DFT code's match a calculation with all the electrons."}, "notes": ["Sites are numbered by element in the order of the structure's list, and are given only where an element's atoms differ by 0.05 e or more.", "A Bader charge is not an oxidation state: in a salt it's usually smaller, and in an alloy it also counts how the atoms share the space.", "Our own script averages the atoms' charges, and gives any maximum of the density on a bond between two like atoms of a non-metal or metalloid to those atoms.", "Electrons between the atoms, as in an electride, count as an atom's unless the density has a maximum there.", "The values leave out spin–orbit coupling."], "values": {"mean_charges_e": {"La": 1.68, "Au": -1.09, "Zn": 0.26, "Sn": 0.25}, "charges_of_unlike_sites_e": {"Au1": -0.89, "Au2": -0.88, "Au3": -1.3}, "mean_basin_volumes_Å3": {"La": 22.9, "Au": 25.8, "Zn": 14.8, "Sn": 21.9}}, "structure": {"cell": {"a": 4.488, "c": 10.679}, "sites": [["La", "2g", 0, 0.5, 0.2419], ["Au", "1a", 0, 0, 0], ["Au", "1b", 0.5, 0.5, 0], ["Au", "2g", 0, 0.5, 0.6437], ["Zn", "1c", 0.5, 0.5, 0.5], ["Zn", "2g", 0, 0.5, 0.8784], ["Sn", "1d", 0, 0, 0.5]], "relaxed_in": "r²SCAN", "starting_structure": "a calculated one from the Alexandria database"}, "ground_state": {"method": "r²SCAN", "program": "our DFT code", "energy_above_hull_meV_per_atom": 40, "magnetic_order": "none"}, "run_times": {"this_property": ["Our DFT code, r²SCAN single point with Bader charges (10 atoms, 384 k-points): 43 s on 4 vCPUs (AMD EPYC)."]}}